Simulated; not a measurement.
{"step": "MoCl3* → MoCl2* + Cl*", "face": "β-Mo₂N(001)", "about": "Part of a network of reactions for the thermal atomic layer deposition of Mo2N on itself. The slab was cut from the crystal at rev-vdW-DF2's lattice (a = 4.244, c = 7.987 Å), and is 10.3 Å thick, with its lowest 67% of atoms held and Mo and N outermost. In rev-vdW-DF2 it had the lowest surface energy of 12 endings with the film's own formula, of 8 low-index faces that aren't polar, each in its smallest cell. In rev-vdW-DF2's tests of this slab with Cl, CO and an adatom, a finer k-mesh than the energies' moved an energy of adsorption by up to 0.03 eV (1.3%), a wider cell (where the site was the same) by 0.01 eV (0.4%), and more held layers by 0.01 eV (0.6%), where the percentages are of those energies' mean size. In rev-vdW-DF2 3.5% of the bulk crystal's phonon modes are imaginary, down to 125i cm⁻¹, so it may distort, though this slab didn't. By that functional's static energies this ending would take up more N wherever the film is stable, so a lone fragment here binds to a face that would probably be partly covered. Vibrations are taken on a rigid slab, so by the reduced mass the stretch of a bond to one of its N, other than H's, can be a quarter or more too low. The film is taken to be this form of the crystal, though it may grow in another, or be amorphous.", "method": "Plane-wave PAW DFT in our DFT code. rev-vdW-DF2 made the structures and vibrations, from starts that learned potentials proposed, and r²SCAN+rVV10, optB88-vdW and RPBE are single points on those structures. optB88-vdW is close kin to rev-vdW-DF2, so their agreement shows little, and RPBE has no dispersion, so it binds large fragments too weakly. A star marks what is adsorbed. Each fragment is alone in its cell on a clean face, where a film that grows is crowded and rough. Energies are electronic, with no zero-point energy unless they say so. The slab is Mo72N36, with its lowest 72 atoms held, in a cell of 1.08 nm² by 25 Å, with a dipole correction. Its k-mesh is 2×2 shifted for structures and 3×3 shifted for energies, which are extrapolated from a Gaussian smearing of 0.2 eV. Each energy had a search for lower electronic states. rev-vdW-DF2's also tested for a magnet, and the other methods have spin only where it found one. Wavenumbers are with the slab held still, so by the reduced mass the stretch of a bond to one of its atoms is too low, by up to about half where that atom is much the lighter. Reactants and products are each at their lowest found, and apart, from runs that aren't among those timed here. Atoms count as bonded within 1.22 times the sum of their covalent radii plus 0.1 Å, and hollows of different stacking aren't told apart.", "search": "The learned potential PET-MAD began 18 scans and 40 guesses with the bonds half made, and refined the lowest, which it also tried at 24 other places. Another learned potential climbed from 32 copies of the lowest tops. DFT tried 3 of the lowest paths, and a lower one may exist. Moves between sites and conformers are taken to be faster than the step. One calculator jumped between all these structures, which is the likely cause of any warning on its trajectory's energy.", "known_errors": ["Against 15 barriers of small molecules on Ru, Rh, Ir and NiAl, derived from measurements (three are those of functionals that match molecular beams, one of them RPBE), the mean absolute error was 0.41 eV (46% of the mean size) in rev-vdW-DF2, 0.50 (55%) in r²SCAN+rVV10, 0.35 (39%) in optB88-vdW and 0.16 (18%) in RPBE. On average rev-vdW-DF2 put the 7 from the gas 0.56 eV (77%) too low, the 5 splittings on the surface 0.29 eV (31%) too low and the 3 recombinations 0.28 eV (22%) too high. In rev-vdW-DF2, 29 differences between them of over 0.2 eV (0.87 on average) were 58% off, and 86% had the right sign. So rev-vdW-DF2 missed our pass mark (0.2 eV and 25%, with differences under 50% off and 85% right in sign). RPBE met it. Trends between faces are barely tested. No measured case had a halogen, a precursor or a large ligand, or was on Mo or a silicide.", "In all 26 whole reactions that were checked against tabulated enthalpies (of metal halides, carbonyls and RuO₄), all four methods put the way from the gaseous precursor to the film too far uphill, by a mean 1.6 to 1.9 eV a molecule (47% to 57% of the mean size). Their spread doesn't show this error, and how it's shared among the steps is unknown.", "A random 162 steps were searched again on PET-MAD alone, about three times as hard and from another seed. In rev-vdW-DF2 its top was over 0.1 eV lower (about 14% of a typical barrier) in 24, and that much higher in 11. Only 10 of the lower ones were converged saddles that lead to the products, and those were at most 0.5 eV lower.", "As a test of the program alone, VASP made r²SCAN+rVV10 single points on the same structures for 1099 steps of smaller fragments without spin. Its barriers differed from our DFT code's by a mean 0.004 eV (0.6% of their mean size), and by at most 0.03."], "outcome": "The top is a saddle that was converged on DFT's forces, with a negative curvature along its mode. DFT relaxations from its two sides gave the structures before and after it. Those could stop at 0.05 eV/Å, so either may be a shelf and no true minimum.", "top_above_the_reactants_eV": {"rev-vdW-DF2": 0.0, "r²SCAN+rVV10": 0.0, "optB88-vdW": 0.0, "RPBE": -0.01, "range": "0.01 eV, of values near zero (0.00 eV without RPBE)"}, "reaction_energy_eV": {"rev-vdW-DF2": -0.37, "r²SCAN+rVV10": -0.35, "optB88-vdW": -0.36, "RPBE": -0.35, "range": "0.02 eV, 6% of their mean size (0.02 eV without RPBE)", "signs": "agree"}, "rates": {"about": "By transition-state theory, at kT/h over the highest in free energy of the top and the two sides, with no tunnelling, diffusion or count of equivalent paths. Where two fragments meet, a constant is per site, and is to be multiplied by both coverages. The adsorbate's atoms vibrate harmonically on a rigid slab, with imaginary modes and those under 50 cm⁻¹ raised to that, which understates the entropy of what is loosely bound.", "°C": [200, 300, 400], "forward": {"rev-vdW-DF2_zero_point_change_to_the_top_eV": 0.0, "rev-vdW-DF2_prefactor_over_the_top_at_300_°C_per_s": "1.8e+12", "log10_rate_constant_per_s": {"rev-vdW-DF2": [12.3, 12.3, 12.3], "r²SCAN+rVV10": [12.3, 12.3, 12.3], "optB88-vdW": [12.3, 12.3, 12.3], "RPBE": [12.4, 12.4, 12.4], "range": [0.1, 0.1, 0.1], "range_without_RPBE": [0.0, 0.0, 0.0]}}, "backward": {"rev-vdW-DF2_zero_point_change_to_the_top_eV": 0.0, "rev-vdW-DF2_prefactor_over_the_top_at_300_°C_per_s": "1.9e+12", "log10_rate_constant_per_s": {"rev-vdW-DF2": [8.4, 9.1, 9.6], "r²SCAN+rVV10": [8.6, 9.3, 9.7], "optB88-vdW": [8.5, 9.1, 9.6], "RPBE": [8.7, 9.3, 9.7], "range": [0.3, 0.2, 0.1], "range_without_RPBE": [0.2, 0.2, 0.1]}}}, "in_rev-vdW-DF2": {"apart": {"MoCl3*": "Mo to 4 Mo; Cl to 1 Mo (×3)", "MoCl2*": "Mo to 4 Mo; Cl to 1 Mo (×2)", "Cl*": "Cl to 2 Mo"}, "along_the_path": {"before": {"eV_against_the_top_on_the_structures_mesh": 0.0, "parting_Mo1–Cl2_Å": 2.96, "bonded": "Mo to 4 Mo; Cl to 1 Mo (×3)"}, "top": {"eV_against_the_top_on_the_structures_mesh": 0.0, "parting_Mo1–Cl2_Å": 3.16, "bonded": "Mo to 4 Mo; Cl to 1 Mo (×3)"}, "after": {"eV_against_the_top_on_the_structures_mesh": -0.24, "parting_Mo1–Cl2_Å": 4.1, "bonded": "Mo to 4 Mo; Cl to 2 Mo; Cl to 1 Mo (×2)"}}, "at_the_top": {"bonds_to_the_slab_Å": {"Mo1–Mo(s)": [2.3, 2.83, 2.83, 3.06], "Cl2–Mo(s)": [2.42], "Cl3–Mo(s)": [2.49], "Cl4–Mo(s)": [2.49]}, "own_bonds_Å": {"Mo1–Cl3": 2.39, "Mo1–Cl4": 2.39}, "bader_charge_e": -1.07, "bader_charges_e": {"Mo1": 0.66, "Cl2": -0.6, "Cl3": -0.57, "Cl4": -0.57}, "work_function_eV": {"clean": 4.15, "with_it": 4.58}, "d_band_centre_of_the_bonded_atoms_when_clean_eV": -0.3, "largest_move_of_a_slab_atom_Å": 0.32, "wavenumbers_cm-1": "30i 79 97 101 117 138 186 199 206 254 283 331", "structure_Å": "Mo1 0.00 0.00 1.60; Cl2 -2.22 -2.19 2.12; Cl3 1.47 -1.77 2.24; Cl4 -1.76 1.48 2.24; Mo(s) -1.75 -1.74 -0.21; Mo(s) 1.12 1.12 -0.07; Mo(s) -1.78 1.20 -0.24; Mo(s) 1.19 -1.79 -0.24"}}, "run_times": ["a search for a fragment's poses with the learned potential PET-MAD (112 atoms): 695 s on 16 vCPUs (Intel Xeon).", "a search for a step's saddles with the learned potential PET-MAD (112 atoms): 800 s on 16 vCPUs (AMD EPYC).", "rev-vdW-DF2 search for a saddle and its ends in our DFT code, with the learned potential PET-MAD choosing the steps, 2 runs (112 atoms): 1,287 to 1,393 s each on 16 vCPUs (AMD EPYC, Intel Xeon).", "rev-vdW-DF2 relaxation of a slab in our DFT code (108 atoms): 56 s on 16 vCPUs (AMD EPYC).", "rev-vdW-DF2 single point on a slab in our DFT code, with a search for lower electronic states, 3 runs (108 to 112 atoms): 35 to 652 s each on 16 vCPUs (AMD EPYC, Intel Xeon).", "r²SCAN+rVV10 single point on a slab in our DFT code, with a search for lower electronic states, 2 runs (108 to 112 atoms): 318 to 332 s each on 16 vCPUs (Intel Xeon).", "optB88-vdW single point on a slab in our DFT code, with a search for lower electronic states, 2 runs (108 to 112 atoms): 77 to 247 s each on 16 vCPUs (AMD EPYC, Intel Xeon).", "RPBE single point on a slab in our DFT code, with a search for lower electronic states, 2 runs (108 to 112 atoms): 49 to 180 s each on 16 vCPUs (AMD EPYC, Intel Xeon).", "searches for saddles and their ends with a learned potential, and not DFT (112 atoms): 23 s on one shared H100.", "rev-vdW-DF2 force constants of an adsorbate by finite differences in our DFT code (112 atoms): 504 s on 16 vCPUs (AMD EPYC)."]}